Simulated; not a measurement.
{"formula": "YAgTe2", "space_group": "P-42_1m", "property": "surface energy and band edges", "of": {"face": "(1 0 1)", "termination": "Te, with AgTe at 0.31 Å beneath it as cut"}, "method": {"name": "r²SCAN+rVV10 on a slab, with HSE06 for the band edges that are marked so", "program": "dft", "known_error": "In our tests on ten faces, ionisation energies were on average 0.4 eV off in HSE06 and 0.8 in r²SCAN, and up to 1.1 and 1.7 too low (MgO), and seven faces' affinities 0.3 and 0.4 eV off on average, and up to 0.9 and 1.2; the surface energy is untested."}, "notes": ["The cut breaks 6.6 Y–Te (3.04 to 3.13 Å) and 3.3 Ag–Te (2.88 Å) bonds per nm², for the two new faces together.", "The slab is bare and stoichiometric. A learned potential (PET-OMat) chose its cut and starting positions, from which r²SCAN+rVV10 relaxed it, with its middle held. A reconstruction may have been missed.", "The values leave out spin–orbit coupling.", "The remaining notes are on the crystal's structure and ground state.", "r²SCAN+rVV10 puts Cu's and Ag's filled d levels too high, so such a compound's gap is typically 0.6 to 1.1 eV too narrow, and can close."], "caution": "The crystal's structure or ground state is in some doubt; see the notes after the results.", "structure": {"cell": {"a": 7.114, "c": 4.633}, "sites": [["Ag", "2a", 0, 0, 0], ["Y", "2c", 0, 0.5, 0.2001], ["Te", "4e", 0.2026, 0.7026, 0.7129]], "relaxed_in": "r²SCAN+rVV10", "starting_structure": "a calculated one from the Materials Project", "slab": {"atoms": 40, "thickness_A": 19.4, "surface_cell": {"a": 7.11, "b": 8.49, "gamma": 90.0}}}, "values": {"surface_energy_J_per_m2": 0.62, "ionisation_energy_eV": 5.25, "electron_affinity_eV": 4.18, "ionisation_energy_hse06_eV": 5.43, "electron_affinity_hse06_eV": 3.99, "gap_at_face_eV": 1.07, "tensile_surface_stress_averaged_over_directions_N_per_m": 0.4, "outer_atoms_move_out_from_slab_middle_A": {"Te": 0.05}}, "ground_state": {"method": "r²SCAN+rVV10", "program": "dft", "energy_above_hull_meV_per_atom": 2, "magnetic_order": "none"}, "notes_on_the_results": {"notes": ["The remaining notes are on the crystal's structure and ground state.", "Only estimates put some other structures of this formula higher, so one may still be lower. They rest on stored DFT results in the DFT code's r²SCAN, shifted by a fit to the scale of the DFT code's r²SCAN+rVV10. Only the shift depends on structures that a learned potential relaxed."]}, "run_times": {"this_property": ["The learned potential PET-OMat, first guess at the structure, which DFT may not use (8 atoms): 14 s on 4 vCPUs (AMD EPYC).", "The learned potential PET-OMat, screening and relaxations of candidate slabs, 3 runs (at most 128 atoms): from 37 s (1 face) to 3.1 min (12 faces) on 16 vCPUs (AMD EPYC), summing to 4.5 min.", "r²SCAN+rVV10 relaxation in a fixed cell, 2 runs (24 atoms, cell with vacuum): 43 s (9 k-points, 4 steps) and 1.7 min (6 k-points, 5 steps) on 4 vCPUs (Intel Xeon).", "r²SCAN+rVV10 relaxation in a fixed cell, 4 runs (cell with vacuum): from 23 s (16 atoms, 12 k-points, 5 steps) to 52 s (40 atoms, 6 k-points, 5 steps) on 16 vCPUs (AMD EPYC), summing to 2.5 min.", "r²SCAN+rVV10 single point, 9 runs: from 11 s (8 atoms, 54 k-points) to 80 s (24 atoms, 9 k-points, cell with vacuum) on 4 vCPUs, summing to 3.9 min.", "r²SCAN+rVV10 single point, 3 runs (cell with vacuum): from 16 s to 26 s (both of those: 40 atoms, 9 k-points) on 16 vCPUs (AMD EPYC), summing to 61 s.", "r²SCAN+rVV10 single point with band energies, 3 runs (cell with vacuum): from 25 s (40 atoms, 9 k-points, bands at 10 k-points) to 82 s (40 atoms, 9 k-points, bands at 16 k-points) on 16 vCPUs (AMD EPYC), summing to 2.8 min.", "r²SCAN+rVV10 single point with band energies, 2 runs (8 atoms, bands at 1 k-point): 6 s (45 k-points) and 8 s (64 k-points) on 4 vCPUs (AMD EPYC).", "HSE06 single point with band energies (8 atoms, 64 k-points, bands at 2 k-points): 20 s on 16 vCPUs (AMD EPYC).", "HSE06 single point, 3 runs (cell with vacuum): from 3.9 min (16 atoms, 6 k-points) to 9.9 min (24 atoms, 4 k-points) on 16 vCPUs (AMD EPYC), summing to 19 min.", "Together these used 8.6 vCPU-hours.", "These runs were for 3 cuts of its faces together."]}}